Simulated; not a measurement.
{"step": "(MeCp)* → cyclo[C(CH2)CHCHCHCH]* + H*", "abbreviations": {"MeCp": "methylcyclopentadienyl, C6H7"}, "face": "ZrSi₂(021)", "about": "Part of a network of reactions for the thermal atomic layer deposition of ZrSi2 on itself. The slab was cut from the crystal at rev-vdW-DF2's lattice (a = 3.698, b = 14.789, c = 3.674 Å), and is 8.9 Å thick, with its lowest 56% of atoms held and Si outermost. In rev-vdW-DF2 it had the lowest surface energy, by only 2.8%, of 36 endings of 9 low-index faces that aren't polar, each in its smallest cell, at chemical potentials midway between those of the film's equilibria with its two neighbouring solids. In rev-vdW-DF2's tests of this slab with Cl, CO and an adatom, a finer k-mesh than the energies' moved an energy of adsorption by up to 0.02 eV (1.3%), a wider cell (where the site was the same) by 0.03 eV (2.3%), and more held layers by 0.10 eV (7.1%), where the percentages are of those energies' mean size. By rev-vdW-DF2's static energies this ending would take up more Si even at the film's Si-poor limit, so a lone fragment here binds to a face that would probably be partly covered.", "method": "Plane-wave PAW DFT in our DFT code. rev-vdW-DF2 made the structures and vibrations, from starts that learned potentials proposed, and r²SCAN+rVV10, optB88-vdW and RPBE are single points on those structures. optB88-vdW is close kin to rev-vdW-DF2, so their agreement shows little, and RPBE has no dispersion, so it binds large fragments too weakly. A star marks what is adsorbed. Each fragment is alone in its cell on a clean face, where a film that grows is crowded and rough. Energies are electronic, with no zero-point energy unless they say so. The slab is Zr18Si36, with its lowest 30 atoms held, in a cell of 0.92 nm² by 25 Å, with a dipole correction. Its k-mesh is 2×2 shifted for structures and 3×3 for energies, which are extrapolated from a Gaussian smearing of 0.2 eV. Each energy had a search for lower electronic states. rev-vdW-DF2's also tested for a magnet, and the other methods have spin only where it found one. Wavenumbers are with the slab held still, so by the reduced mass the stretch of a bond to one of its atoms is too low, by up to about half where that atom is much the lighter. Reactants and products are each at their lowest found, and apart, from runs that aren't among those timed here. Atoms count as bonded within 1.22 times the sum of their covalent radii plus 0.1 Å, and hollows of different stacking aren't told apart.", "search": "The learned potential PET-MAD began 18 scans and 40 guesses with the bonds half made, and refined the lowest, which it also tried at 24 other places. Another learned potential climbed from 32 copies of the lowest tops. DFT tried 4 of the lowest paths, and a lower one may exist. Moves between sites and conformers are taken to be faster than the step. One calculator jumped between all these structures, which is the likely cause of any warning on its trajectory's energy.", "known_errors": ["Against 15 barriers of small molecules on Ru, Rh, Ir and NiAl, derived from measurements (three are those of functionals that match molecular beams, one of them RPBE), the mean absolute error was 0.41 eV (46% of the mean size) in rev-vdW-DF2, 0.50 (55%) in r²SCAN+rVV10, 0.35 (39%) in optB88-vdW and 0.16 (18%) in RPBE. On average rev-vdW-DF2 put the 7 from the gas 0.56 eV (77%) too low, the 5 splittings on the surface 0.29 eV (31%) too low and the 3 recombinations 0.28 eV (22%) too high. In rev-vdW-DF2, 29 differences between them of over 0.2 eV (0.87 on average) were 58% off, and 86% had the right sign. So rev-vdW-DF2 missed our pass mark (0.2 eV and 25%, with differences under 50% off and 85% right in sign). RPBE met it. Trends between faces are barely tested. No measured case had a halogen, a precursor or a large ligand, or was on Mo or a silicide.", "A random 162 steps were searched again on PET-MAD alone, about three times as hard and from another seed. In rev-vdW-DF2 its top was over 0.1 eV lower (about 14% of a typical barrier) in 24, and that much higher in 11. Only 10 of the lower ones were converged saddles that lead to the products, and those were at most 0.5 eV lower.", "As a test of the program alone, VASP made r²SCAN+rVV10 single points on the same structures for 1099 steps of smaller fragments without spin. Its barriers differed from our DFT code's by a mean 0.004 eV (0.6% of their mean size), and by at most 0.03."], "outcome": "The top is a saddle that was converged on DFT's forces, with a negative curvature along its mode. DFT relaxations from its two sides gave the structures before and after it. Those could stop at 0.05 eV/Å, so either may be a shelf and no true minimum.", "top_above_the_reactants_eV": {"rev-vdW-DF2": 1.03, "r²SCAN+rVV10": 1.1, "optB88-vdW": 1.11, "RPBE": 1.31, "range": "0.28 eV, 25% of their mean size (0.08 eV without RPBE)"}, "reaction_energy_eV": {"rev-vdW-DF2": -0.42, "r²SCAN+rVV10": -0.56, "optB88-vdW": -0.36, "RPBE": -0.27, "range": "0.29 eV, 72% of their mean size (0.20 eV without RPBE)", "signs": "agree"}, "rates": {"about": "By transition-state theory, at kT/h over the highest in free energy of the top and the two sides, with no tunnelling, diffusion or count of equivalent paths. Where two fragments meet, a constant is per site, and is to be multiplied by both coverages. The adsorbate's atoms vibrate harmonically on a rigid slab, with imaginary modes and those under 50 cm⁻¹ raised to that, which understates the entropy of what is loosely bound.", "°C": [200, 300, 400], "forward": {"rev-vdW-DF2_zero_point_change_to_the_top_eV": -0.16, "rev-vdW-DF2_prefactor_over_the_top_at_300_°C_per_s": "8.3e+11", "log10_rate_constant_per_s": {"rev-vdW-DF2": [2.6, 4.3, 5.4], "r²SCAN+rVV10": [1.9, 3.7, 5.0], "optB88-vdW": [1.9, 3.6, 4.9], "RPBE": [-0.3, 1.9, 3.4], "range": [2.9, 2.4, 2.0], "range_without_RPBE": [0.7, 0.7, 0.5]}}, "backward": {"rev-vdW-DF2_zero_point_change_to_the_top_eV": -0.03, "rev-vdW-DF2_prefactor_over_the_top_at_300_°C_per_s": "3.9e+12", "log10_rate_constant_per_s": {"rev-vdW-DF2": [-2.7, 0.0, 1.9], "r²SCAN+rVV10": [-4.8, -1.7, 0.5], "optB88-vdW": [-2.7, 0.0, 1.9], "RPBE": [-4.0, -1.1, 1.0], "range": [2.1, 1.7, 1.4], "range_without_RPBE": [2.1, 1.7, 1.4]}}}, "in_rev-vdW-DF2": {"apart": {"(MeCp)*": "C to 1 Zr; C to 1 Si", "cyclo[C(CH2)CHCHCHCH]*": "C to 1 Si (×2)", "H*": "H to 1 Si and 1 Zr"}, "along_the_path": {"before": {"eV_against_the_top_on_the_structures_mesh": -1.03, "parting_C1–H3_Å": 1.11, "bonded": "C to 1 Zr; C to 1 Si"}, "top": {"eV_against_the_top_on_the_structures_mesh": 0.0, "parting_C1–H3_Å": 1.68, "bonded": "C to 1 Zr (×3); H to 1 Si and 1 Zr; C to 1 Si"}, "after": {"eV_against_the_top_on_the_structures_mesh": -0.16, "parting_C1–H3_Å": 2.25, "bonded": "C to 1 Zr (×3); H to 1 Si and 1 Zr; C to 1 Si"}}, "at_the_top": {"bonds_to_the_slab_Å": {"C1–Zr(s)": [2.89], "H3–Si(s)": [1.71], "H3–Zr(s)": [2.09], "C6–Zr(s)": [2.81], "C8–Zr(s)": [2.81], "C10–Si(s)": [1.99]}, "own_bonds_Å": {"C1–C5": 1.44, "C5–C6": 1.46, "C6–C8": 1.38, "C8–C10": 1.48, "C5–C12": 1.4, "C10–C12": 1.47}, "bader_charge_e": -1.22, "bader_charges_e": {"C1": -0.19, "C5": -0.01, "C6": -0.13, "C8": -0.15, "C10": -0.51, "C12": -0.09}, "work_function_eV": {"clean": 4.95, "with_it": 4.4}, "d_band_centre_of_the_bonded_atoms_when_clean_eV": 1.31, "largest_move_of_a_slab_atom_Å": 0.23, "wavenumbers_cm-1": "730i 89 112 123 206 220 305 351 412 603 630 633 692 713 752 794 830 844 883 911 934 964 985 1013 1051 1207 1212 1260 1286 1336 1410 1433 1486 3003 3016 3068 3112 3115 3130", "structure_Å": "C1 0.00 0.00 1.84; H2 0.91 0.31 2.36; H3 1.07 -0.03 0.55; H4 -0.83 0.68 2.04; C5 -0.30 -1.41 1.84; C6 -1.63 -2.00 1.73; H7 -2.56 -1.50 1.97; C8 -1.51 -3.36 1.51; H9 -2.31 -4.10 1.53; C10 -0.08 -3.71 1.44; H11 0.25 -4.66 1.89; C12 0.62 -2.46 1.76; H13 1.70 -2.38 1.89; Zr(s) -0.16 0.75 -0.95; Si(s) 2.16 -0.75 -0.56; Zr(s) -2.24 -2.31 -1.00; Si(s) 0.11 -3.93 -0.53"}}, "run_times": ["a search for a fragment's poses with the learned potential PET-MAD (67 atoms): 365 s on 16 vCPUs (AMD EPYC).", "a search for a step's saddles with the learned potential PET-MAD (67 atoms): 1,181 s on 16 vCPUs (Intel Xeon).", "rev-vdW-DF2 search for a saddle and its ends in our DFT code, with the learned potential PET-MAD choosing the steps, 2 runs (67 atoms): 272 to 350 s each on 16 vCPUs (AMD EPYC, Intel Xeon).", "rev-vdW-DF2 relaxation of a slab in our DFT code (54 atoms): 18 s on 16 vCPUs (AMD EPYC).", "rev-vdW-DF2 single point on a slab in our DFT code, with a search for lower electronic states, 3 runs (54 to 67 atoms): 11 to 362 s each on 16 vCPUs (AMD EPYC, Intel Xeon).", "r²SCAN+rVV10 single point on a slab in our DFT code, with a search for lower electronic states, 2 runs (54 to 67 atoms): 105 to 226 s each on 16 vCPUs (Intel Xeon).", "optB88-vdW single point on a slab in our DFT code, with a search for lower electronic states, 2 runs (54 to 67 atoms): 18 to 50 s each on 16 vCPUs (AMD EPYC, Intel Xeon).", "RPBE single point on a slab in our DFT code, with a search for lower electronic states, 2 runs (54 to 67 atoms): 16 to 19 s each on 16 vCPUs (AMD EPYC).", "searches for saddles and their ends with a learned potential, and not DFT (67 atoms): 21 s on one shared H100.", "rev-vdW-DF2 force constants of an adsorbate by finite differences in our DFT code, 3 runs (67 atoms): 200 to 479 s each on 16 vCPUs (AMD EPYC, Intel Xeon)."]}